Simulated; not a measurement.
{"material": "amorphous SiO₂/largely crystalline HfO₂ with an oxide layer of 75% Mo and 25% Pa", "family": "dipole layers between amorphous silica and largely crystalline hafnia", "design": {"dopant": "Pa", "codopant": "Mo", "share": 75}, "added_cations_1e14_per_cm2": {"Mo": 5.44, "Pa": 1.81}, "method": "Learned potentials made this structure. NEP89 quenched the two films, and PET-MAD relaxed them, and then, with every mass set to 25 u, melted the middle of the stack at 5000 K, held it at 3200 K for 4.5 ps, cooled it to 1400 K in 9 ps and then to 100 K, and relaxed it. r²SCAN at 500 eV (PAW, Γ point, dipole correction) then relaxed it for up to 12 steps, towards 0.12 eV/Å. Atoms tagged 0 stayed where the potentials put them, and those tagged 2 moved as one body. The undoped stacks' and crystalline oxides' values were calculated beforehand in the DFT code, with the same PAW files. A threshold shift is the vacuum step of a blank, which is the same stack with a layer of HfO₂, less this stack's.", "check_against_measurements": "This method missed its check: for six elements, differences between mean shifts were 0.32 V off, where 0.25 was allowed and predicting no change gives 0.44. That supports a large change's direction, and not its size. The other quantities are unchecked. No measured shift was compared for Mo. No measured shift was compared for Pa.", "limits": "There is no silicon channel, gate metal or fixed charge, and the layer was put at the interface by hand. The potentials have no explicit long-range electrostatics. PET-MAD's energies favour large dipoles more than r²SCAN's do, so it probably exaggerates differences between layers. The slab's free faces can set its gap. The melt's height is fixed by an assumed volume for each oxide, which the added thickness mostly repeats.", "note": "This is one small glass. Its step scatters from glass to glass by 0.6 to 1.2 V, depending on the layer, so only the mean of many is a prediction. A state's shares are as the DFT code divides it among the atoms, and another division would give other shares.", "zero_of_the_shifts": "The blank only adds HfO₂ to HfO₂, which should shift nothing, yet its vacuum step lies 0.26 ± 0.05 V from that of the stack with no layer, for an unknown cause. So the zero of these shifts is unsure by about that much, and those from the blank were mostly more negative than the measured ones. This layer's mean shift is negative from the blank and positive from the stack with no layer, so the calculation doesn't show which way it moves a threshold.", "threshold_shift_of_all_cells_V": {"mean": -0.238, "standard_error": 0.08, "cells": 124, "mean_from_the_stack_with_no_layer": 0.026}, "r2SCAN": {"vacuum_step_hafnia_less_silica_eV": -0.73, "slab_gap_eV": 2.105, "highest_filled_state_shares": {"O": 0.95, "Si": 0.0, "Hf": 0.05, "Pa": 0.0, "Mo": 0.0}, "lowest_empty_state_shares": {"O": 0.35, "Si": 0.02, "Hf": 0.02, "Pa": 0.02, "Mo": 0.59}, "threshold_shift_V": -0.639, "largest_force_left_eV_per_angstrom": 0.051, "dopants": {"Mo": {"effective_coordination_number": 4.33, "oxygen_bond_angstrom": 1.808, "share_of_its_oxygens_on_Si": 0.21, "share_of_its_oxygens_on_Hf": 0.57}, "Pa": {"effective_coordination_number": 5.2, "oxygen_bond_angstrom": 2.168, "share_of_its_oxygens_on_Si": 0.0, "share_of_its_oxygens_on_Hf": 0.64}}, "Si_O_Si_bridges": 44, "oxygens_on_one_Si": 8, "O_O_bonds": 0}, "structure_from_the_learned_potentials": {"cell_angstrom": [10.5, 10.5, 31.0], "elements": "O O Si O O O O Si Si O O Si O O O Si O O Si Si Si O O Si O O O Si O O Si Si O O O O O Si Si O O O Si Si O O Si O O Si O O O O O O O O O Si O Si Si O O O O Si Si O O Si Hf O O O Hf Hf O O O Hf O Hf O Hf Hf O O Hf Hf O O O O Hf O O O O Hf Hf O Hf Hf O O O O O O O O O Hf Hf Hf Hf O O O O O Hf O O Hf O O O O Hf O O O Hf Hf O O O Hf O O O O Pa Mo O O O O Mo O O Pa O O O O O O O O O O Mo Mo O Mo O O O Mo O O", "tags": "1000101110101100011011011111001100111011010100010001010111100101000010001122121211112122222221222112121221121122111212221221111111121222112212211111111111111111111111111111111", "positions_angstrom": [[10.18, 3.254, 10.078], [0.514, 7.755, 8.273], [7.578, 5.099, 6.312], [5.448, 2.96, 7.666], [9.686, 10.48, 13.996], [6.96, 9.418, 6.094], [5.631, 6.673, 17.408], [9.391, 4.51, 10.744], [2.639, 0.546, 9.691], [1.35, 4.02, 5.727], [1.345, 9.533, 12.948], [0.034, 3.964, 6.712], [1.3, 1.41, 9.709], [6.048, 8.02, 12.413], [3.249, 5.728, 5.957], [6.077, 6.374, 8.565], [7.47, 6.648, 5.738], [9.736, 5.882, 9.895], [10.268, 1.632, 10.095], [3.808, 7.034, 6.722], [7.033, 2.687, 11.674], [7.897, 3.821, 10.865], [5.039, 7.69, 5.893], [9.35, 1.307, 13.087], [9.043, 7.447, 12.432], [7.554, 9.31, 10.55], [6.501, 1.443, 10.745], [4.383, 4.133, 11.553], [6.71, 7.757, 7.998], [0.316, 5.029, 7.903], [6.517, 10.499, 9.988], [2.741, 9.426, 12.173], [4.504, 6.445, 8.096], [2.979, 3.756, 7.798], [9.88, 1.068, 11.558], [2.971, 0.205, 11.232], [9.828, 4.909, 12.253], [4.164, 3.02, 8.623], [5.149, 8.438, 13.667], [5.359, 4.449, 20.389], [4.05, 3.232, 5.475], [1.882, 6.105, 9.861], [5.555, 2.891, 6.059], [0.527, 9.558, 14.368], [9.461, 0.794, 8.906], [3.743, 1.508, 9.031], [9.966, 0.881, 7.376], [5.247, 9.448, 10.27], [0.534, 10.145, 7.063], [2.902, 4.169, 6.207], [2.411, 9.718, 8.803], [6.201, 6.745, 10.167], [6.595, 4.036, 5.547], [5.779, 3.609, 12.201], [0.008, 2.388, 7.099], [1.876, 8.796, 17.972], [3.882, 9.333, 13.31], [3.794, 5.654, 11.701], [2.912, 8.108, 11.237], [0.559, 6.25, 8.914], [9.084, 4.483, 6.146], [6.285, 8.261, 10.825], [1.488, 8.949, 7.717], [4.455, 3.846, 9.976], [8.576, 0.774, 6.566], [6.12, 1.372, 5.884], [6.996, 5.216, 7.847], [7.029, 0.372, 6.82], [2.487, 6.559, 11.3], [2.605, 8.134, 6.831], [6.599, 0.377, 8.445], [6.583, 7.89, 6.374], [1.337, 1.64, 19.956], [8.337, 0.198, 19.604], [6.497, 5.505, 25.517], [1.578, 0.257, 23.711], [3.774, 3.681, 21.325], [2.689, 9.004, 23.993], [0.45, 10.431, 20.462], [9.354, 3.755, 23.513], [0.71, 4.156, 16.949], [9.625, 4.251, 18.276], [10.114, 4.683, 20.08], [9.075, 3.652, 21.414], [4.054, 2.007, 25.482], [3.689, 7.261, 21.319], [0.102, 0.253, 25.098], [4.108, 0.257, 23.517], [9.303, 2.006, 25.473], [2.692, 2.006, 24.002], [7.938, 5.504, 23.989], [9.301, 5.509, 25.469], [6.498, 9.0, 25.518], [2.797, 1.903, 21.799], [1.245, 2.005, 25.525], [5.353, 0.251, 25.102], [4.105, 3.754, 23.518], [1.309, 4.464, 14.279], [5.934, 9.416, 14.72], [6.824, 3.752, 23.71], [5.646, 8.388, 18.91], [5.352, 7.251, 25.096], [7.71, 7.655, 19.26], [5.352, 3.752, 25.103], [7.94, 2.003, 23.995], [8.217, 9.067, 21.874], [3.016, 5.452, 21.89], [1.575, 3.754, 23.712], [7.499, 7.324, 15.401], [3.082, 9.063, 21.874], [9.352, 7.253, 23.506], [6.825, 0.253, 23.708], [8.066, 5.448, 21.863], [5.505, 9.824, 20.215], [2.717, 3.746, 17.667], [0.1, 3.754, 25.101], [2.675, 0.008, 17.177], [2.688, 5.506, 23.996], [1.244, 5.507, 25.519], [9.356, 0.258, 23.51], [4.499, 9.472, 17.464], [4.103, 7.252, 23.512], [6.497, 2.001, 25.522], [4.041, 0.227, 21.13], [8.012, 1.976, 21.871], [2.038, 1.836, 17.652], [9.299, 0.362, 21.397], [5.126, 2.048, 20.653], [3.31, 3.278, 12.451], [1.637, 7.136, 20.449], [8.868, 2.935, 16.656], [0.1, 7.254, 25.093], [2.954, 0.386, 19.491], [1.571, 7.255, 23.701], [4.055, 9.002, 25.468], [7.938, 9.003, 23.988], [10.022, 3.834, 15.269], [3.814, 7.6, 19.325], [6.822, 7.254, 23.7], [1.246, 9.001, 25.518], [7.634, 7.289, 21.21], [9.304, 9.005, 25.463], [4.053, 5.507, 25.473], [0.15, 6.749, 18.167], [10.057, 2.501, 13.884], [8.844, 7.684, 17.25], [10.149, 6.531, 13.276], [2.651, 5.778, 17.917], [9.387, 5.626, 14.695], [7.772, 3.478, 19.378], [0.042, 7.988, 14.594], [5.96, 3.002, 19.271], [4.299, 0.894, 16.041], [8.459, 5.67, 17.388], [8.581, 1.021, 17.83], [0.018, 2.236, 21.435], [1.36, 6.546, 12.478], [4.816, 3.562, 18.025], [10.165, 2.196, 18.779], [9.562, 9.557, 17.189], [3.563, 3.854, 15.676], [2.546, 3.5, 19.693], [6.338, 4.724, 15.398], [7.123, 1.007, 15.958], [6.905, 9.348, 17.412], [6.052, 6.353, 15.727], [1.854, 7.188, 18.717], [4.79, 7.086, 14.518], [2.685, 3.365, 14.206], [7.815, 1.896, 12.876], [5.708, 7.305, 20.994], [2.111, 1.826, 14.518], [5.786, 10.416, 16.236], [1.454, 10.036, 15.611], [6.302, 1.477, 18.322]]}, "structure_after_r2SCAN": {"cell_angstrom": [10.5, 10.5, 31.0], "elements": "O O Si O O O O Si Si O O Si O O O Si O O Si Si Si O O Si O O O Si O O Si Si O O O O O Si Si O O O Si Si O O Si O O Si O O O O O O O O O Si O Si Si O O O O Si Si O O Si Hf O O O Hf Hf O O O Hf O Hf O Hf Hf O O Hf Hf O O O O Hf O O O O Hf Hf O Hf Hf O O O O O O O O O Hf Hf Hf Hf O O O O O Hf O O Hf O O O O Hf O O O Hf Hf O O O Hf O O O O Pa Mo O O O O Mo O O Pa O O O O O O O O O O Mo Mo O Mo O O O Mo O O", "tags": "1000101110101100011011011111001100111011010100010001010111100101000010001122121211112122222221222112121221121122111212221221111111121222112212211111111111111111111111111111111", "positions_angstrom": [[10.192, 3.235, 10.019], [0.514, 7.755, 8.273], [7.578, 5.099, 6.312], [5.448, 2.96, 7.666], [9.51, 10.264, 13.818], [6.96, 9.418, 6.094], [5.474, 6.544, 17.317], [9.376, 4.461, 10.702], [2.661, 0.529, 9.714], [1.35, 4.02, 5.727], [1.244, 9.496, 12.797], [0.034, 3.964, 6.712], [1.311, 1.37, 9.785], [6.008, 8.018, 12.406], [3.249, 5.728, 5.957], [6.077, 6.374, 8.565], [7.47, 6.648, 5.738], [9.738, 5.861, 9.894], [10.268, 1.618, 10.09], [3.808, 7.034, 6.722], [6.993, 2.674, 11.626], [7.879, 3.762, 10.779], [5.039, 7.69, 5.893], [9.233, 1.179, 13.042], [8.977, 7.33, 12.3], [7.536, 9.313, 10.567], [6.429, 1.424, 10.727], [4.394, 4.158, 11.502], [6.71, 7.757, 7.998], [0.316, 5.029, 7.903], [6.489, 10.477, 9.981], [2.69, 9.355, 12.128], [4.504, 6.445, 8.096], [2.979, 3.756, 7.798], [9.808, 1.066, 11.525], [3.037, 0.152, 11.238], [9.783, 4.768, 12.233], [4.164, 3.02, 8.623], [5.076, 8.314, 13.676], [5.158, 4.256, 20.234], [4.05, 3.232, 5.475], [1.893, 6.045, 9.813], [5.555, 2.891, 6.059], [0.418, 9.472, 14.211], [9.461, 0.794, 8.906], [3.743, 1.508, 9.031], [9.966, 0.881, 7.376], [5.236, 9.402, 10.218], [0.534, 10.145, 7.063], [2.902, 4.169, 6.207], [2.411, 9.718, 8.803], [6.218, 6.731, 10.165], [6.595, 4.036, 5.547], [5.778, 3.637, 12.17], [0.008, 2.388, 7.099], [1.631, 8.582, 17.725], [3.741, 9.113, 13.324], [3.8, 5.67, 11.667], [2.836, 8.073, 11.146], [0.559, 6.25, 8.914], [9.084, 4.483, 6.146], [6.277, 8.247, 10.828], [1.488, 8.949, 7.717], [4.513, 3.891, 9.924], [8.576, 0.774, 6.566], [6.12, 1.372, 5.884], [6.996, 5.216, 7.847], [7.029, 0.372, 6.82], [2.46, 6.519, 11.261], [2.605, 8.134, 6.831], [6.599, 0.377, 8.445], [6.583, 7.89, 6.374], [1.073, 1.489, 19.799], [8.021, 0.246, 19.473], [6.224, 5.313, 25.346], [1.305, 0.065, 23.54], [3.531, 3.493, 21.146], [2.416, 8.812, 23.822], [0.121, 10.283, 20.16], [9.082, 3.563, 23.341], [0.557, 4.048, 16.801], [9.459, 4.337, 18.122], [9.852, 4.575, 19.98], [8.811, 3.471, 21.25], [3.782, 1.815, 25.31], [3.402, 7.079, 21.147], [-0.17, 0.061, 24.927], [3.835, 0.066, 23.346], [9.03, 1.814, 25.301], [2.419, 1.814, 23.83], [7.666, 5.312, 23.818], [9.029, 5.317, 25.297], [6.226, 8.808, 25.346], [2.52, 1.729, 21.616], [0.973, 1.813, 25.354], [5.081, 0.059, 24.931], [3.832, 3.562, 23.346], [1.194, 4.219, 14.121], [5.776, 9.317, 14.749], [6.551, 3.56, 23.539], [5.426, 8.234, 18.8], [5.079, 7.06, 24.924], [7.507, 7.557, 19.21], [5.08, 3.561, 24.932], [7.668, 1.812, 23.823], [7.954, 8.899, 21.71], [2.779, 5.255, 21.712], [1.302, 3.563, 23.54], [7.448, 7.289, 15.355], [2.797, 8.876, 21.699], [9.08, 7.061, 23.334], [6.552, 0.061, 23.536], [7.76, 5.235, 21.698], [5.247, 9.644, 20.129], [2.533, 3.556, 17.471], [-0.173, 3.562, 24.929], [2.507, -0.151, 17.073], [2.416, 5.314, 23.824], [0.972, 5.315, 25.348], [9.084, 0.066, 23.339], [4.317, 9.364, 17.398], [3.83, 7.06, 23.34], [6.225, 1.809, 25.35], [3.766, 0.044, 20.988], [7.737, 1.803, 21.705], [1.829, 1.673, 17.486], [9.019, 0.184, 21.223], [4.848, 1.855, 20.434], [3.28, 3.248, 12.264], [1.406, 6.916, 20.226], [8.651, 3.011, 16.562], [-0.173, 7.062, 24.921], [2.68, 0.192, 19.335], [1.299, 7.063, 23.529], [3.782, 8.81, 25.296], [7.666, 8.811, 23.816], [9.879, 3.739, 15.155], [3.571, 7.432, 19.144], [6.55, 7.062, 23.529], [0.974, 8.809, 25.346], [7.339, 7.101, 21.13], [9.031, 8.813, 25.291], [3.78, 5.315, 25.301], [-0.063, 6.479, 17.979], [9.975, 2.228, 13.984], [8.639, 7.703, 17.264], [10.079, 6.46, 13.197], [2.485, 5.612, 17.675], [9.308, 5.564, 14.607], [7.545, 3.272, 19.176], [0.021, 7.881, 14.438], [5.722, 2.843, 19.11], [4.12, 0.764, 15.938], [8.139, 5.701, 17.34], [8.37, 1.072, 17.725], [-0.253, 2.038, 21.276], [1.31, 6.449, 12.405], [4.623, 3.443, 17.855], [9.973, 2.192, 18.608], [9.337, 9.574, 17.144], [3.409, 3.547, 15.521], [2.329, 3.346, 19.505], [6.316, 4.58, 15.332], [7.046, 0.87, 15.808], [6.729, 9.196, 17.351], [6.062, 6.211, 15.687], [1.682, 6.991, 18.498], [4.806, 6.901, 14.452], [2.588, 3.152, 13.992], [7.75, 1.876, 12.835], [5.425, 7.11, 20.828], [2.058, 1.569, 14.093], [5.648, 10.378, 16.236], [1.298, 9.97, 15.466], [6.049, 1.313, 18.063]]}, "run_times": ["melt and quench of 2 cells with the learned potential PET-MAD, 64 runs (175 atoms): 2,319 to 5,600 s each on 4 vCPUs (AMD EPYC, Intel Xeon).", "r²SCAN relaxation, 127 runs (175 atoms): 278 to 2,631 s each on 16 vCPUs (AMD EPYC, Intel Xeon).", "HSE06 single point, 4 runs (175 atoms): 526 to 1,227 s each on 16 vCPUs (AMD EPYC, Intel Xeon)."]}